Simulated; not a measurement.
{"material": "MnZn on Si(001)", "family": "metallic compounds on silicon and germanium", "design": {"semiconductor": "Si", "face": "(001)", "contact": "MnZn"}, "method": "Our DFT code. The contact is strained by up to 7% to fit the semiconductor's face, in up to eight orientations. For each, the learned potential PET-MAD searches where the two crystals end and how their outer atoms lie. Cells are ranked by its interface energy plus its energy for straining 1 nm of the contact. The lowest four, of those within 0.4 J/m² of the lowest, are relaxed in r²SCAN with PAW at 480 eV. Each alternates semiconductor and contact, with no vacuum and two interfaces, which are searched separately. Unless the face is polar, its barrier is the mean of the two. The electrostatic potential in the semiconductor's middle places the bulk's HSE06 band edges against r²SCAN's Fermi level, and the result is the mean over the cells. A cell's k-mesh is shifted to leave out the zone's centre and its other high-symmetry points, so that r²SCAN's narrow gap holds the Fermi level back less. VASP supplied the edges' small steps from the k-mesh to the true extrema, and the valence edge's rise by spin–orbit coupling.", "check_against_measurements": {"summary": "This method failed its comparison with measurements on such contacts. Against published barriers of 12 compound contacts on Si and Ge, half of them sputtered nitrides and most with one reading, it was 0.30 eV off (root mean square). The difference between two contacts was 0.36 eV off, which is worse than the 0.26 eV of predicting none, and had the right sign in only 7 of 18 pairs that differ by 0.2 eV or more. Three of the nitrides, including the worst miss, had an amorphous layer at the interface, which the calculation lacks, but it fails without them too. SiGe and interface energies are unchecked. So these values are this method's, and aren't known to be a real contact's.", "properties": {}}, "no_result": "2 of its 2 cells gave no result, as their electrons didn't reach self-consistency, their distances or energies were impossible, or their runs were lost.", "run_times": ["structure search with the learned potential PET-MAD, 4 runs (153 to 180 atoms): 1,119 to 1,202 s each on 16 vCPUs (AMD EPYC)."]}